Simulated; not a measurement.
{"formula": "TbRh2Ge2", "space_group": "I4/mmm", "property": "phonon spectrum", "method": {"name": "harmonic phonons by finite displacements in r²SCAN", "program": "Our DFT code for the forces and phonopy 4.13 for the interpolation, with our own scripts for the force constants and sums", "known_error": "In our tests on crystals that r²SCAN makes metals without moments, the entropy at 298 K was typically 2% from the measured one and at worst 13% too low (13 crystals), the highest optical frequency at Γ, without any longitudinal shift, typically 4% and at worst 14% (14), and the zone's boundary wasn't tested."}, "notes": ["The force constants are from frozen waves at 10 distinct wavevectors, on a superlattice that is at least 11 Å across.", "The electrons are smeared by 0.15 eV, which weakens any anomaly that comes from the Fermi surface.", "The sums over the modes are given whether or not the crystal survives to each temperature, and leave out anharmonicity, thermal expansion and the electrons' part.", "The sums also lack the part of the 4f electrons that are held in the core.", "The k-points can move a metal's low modes far: in our tests a denser mesh raised one by half in one metal, and made a large imaginary one real in another.", "An instability that the Fermi surface causes between the calculated wavevectors could be missed, as could a weak one to a uniform strain.", "The Debye temperature is that of a Debye spectrum with the same mean frequency, and can lie far from the usual one, which rests on the sound waves.", "The dispersion's lines are in the reciprocal axes of the conventional cell, and run from Γ up to the wave that doubles the primitive cell. A point with * is interpolated, which is least sure for the lowest branches, and can make a real mode imaginary.", "Wavevectors q are in the reciprocal axes of the conventional cell.", "Our tests of these vibrations against measurement had no crystal with a partly filled 4f shell in the core.", "The remaining notes are on the crystal's structure and ground state.", "Tb is calculated as trivalent, with its 4f electrons held in the core, so their moment and levels are left out. Its PAW file is pslibrary's, regenerated with an added f projector that was set by agreement with VASP."], "caution": "The crystal's structure or ground state is in some doubt; see the notes after the results.", "values": {"has_imaginary_modes": false, "highest_frequency_cm-1": 281, "optical_frequencies_at_gamma_cm-1": [97, 97, 103, 137, 147, 147, 227, 238, 238, 264, 264, 273], "frequencies_at_zone_boundary_cm-1": {"q = (0, 0, 1)": [69, 69, 77, 80, 80, 124, 146, 146, 153, 210, 231, 231, 232, 266, 266], "q = (1/2, 1/2, 0)": [71, 75, 85, 96, 98, 111, 161, 161, 171, 227, 229, 230, 233, 262, 281], "q = (1/2, 0, 1/2)": [75, 87, 94, 100, 115, 119, 120, 154, 175, 226, 229, 240, 245, 247, 264]}, "dispersion_cm-1": {"(ζ, 0, 0)": {"ζ = 0": [0, 0, 0, 97, 97, 103, 137, 147, 147, 227, 238, 238, 264, 264, 273], "ζ = 1/4*": [55, 56, 86, 92, 105, 105, 141, 144, 159, 223, 236, 240, 258, 259, 264], "ζ = 1/2": [73, 92, 93, 99, 115, 117, 120, 155, 177, 227, 228, 238, 246, 247, 264], "ζ = 3/4*": [69, 80, 87, 88, 106, 114, 138, 149, 167, 209, 235, 236, 236, 259, 262], "ζ = 1": [69, 69, 77, 80, 80, 124, 146, 146, 153, 210, 231, 231, 232, 266, 266]}, "(ζ, ζ, 0)": {"ζ = 0": [0, 0, 0, 97, 97, 103, 137, 147, 147, 227, 238, 238, 264, 264, 273], "ζ = 1/8*": [34, 39, 69, 97, 99, 104, 139, 147, 154, 224, 237, 240, 258, 265, 266], "ζ = 1/4": [61, 71, 85, 99, 103, 133, 138, 143, 166, 222, 236, 238, 241, 263, 265], "ζ = 3/8*": [73, 75, 92, 92, 100, 120, 154, 162, 167, 227, 229, 231, 234, 264, 275], "ζ = 1/2": [71, 75, 85, 96, 98, 111, 161, 161, 171, 227, 229, 230, 233, 262, 281]}, "(0, 0, ζ)": {"ζ = 0": [0, 0, 0, 97, 97, 103, 137, 147, 147, 227, 238, 238, 264, 264, 273], "ζ = 1/4*": [22, 22, 39, 95, 95, 103, 139, 148, 148, 224, 237, 237, 265, 265, 269], "ζ = 1/2": [43, 43, 70, 92, 92, 102, 145, 148, 148, 218, 235, 235, 257, 265, 265], "ζ = 3/4*": [60, 60, 79, 86, 86, 115, 147, 147, 151, 212, 232, 232, 241, 266, 266], "ζ = 1": [69, 69, 77, 80, 80, 124, 146, 146, 153, 210, 231, 231, 232, 266, 266]}}, "density_of_states": {"bin_width_cm-1": 20, "percent_of_modes": [0, 0, 2, 9, 16, 10, 4, 11, 7, 0, 2, 20, 9, 9, 0]}, "mean_frequency_cm-1": 164, "mean_frequency_by_element_cm-1": {"Tb": 88, "Rh": 169, "Ge": 197}, "debye_temperature_of_the_mean_frequency_K": 315, "widest_gap_cm-1": 30, "branch_groups": [{"branches": 9, "range_cm-1": [0, 179], "kinetic_energy_percent": {"Rh": 43, "Tb": 33, "Ge": 24}}, {"branches": 6, "range_cm-1": [209, 281], "kinetic_energy_percent": {"Ge": 64, "Rh": 35}}], "zero_point_energy_meV_per_atom": 30.5, "vibrational_free_energy_meV_per_atom": {"50 K": 30, "100 K": 26, "200 K": 7, "298 K": -24, "600 K": -160, "1000 K": -400}, "vibrational_entropy_J_per_K_mol_atoms": {"50 K": 3.6, "100 K": 11.7, "200 K": 25.1, "298 K": 34.2, "600 K": 51.1, "1000 K": 63.7}, "isochoric_heat_capacity_J_per_K_mol_atoms": {"50 K": 7.5, "100 K": 16.0, "200 K": 21.9, "298 K": 23.5, "600 K": 24.6, "1000 K": 24.8}, "isochoric_specific_heat_at_298_K_J_per_g_K": 0.23, "mean_on_site_force_constant_N_per_m": {"Tb": 77, "Rh": 199, "Ge": 183}, "rms_displacement_along_one_axis_at_298_K_Å": {"Tb": 0.084, "Rh": 0.069, "Ge": 0.071}, "rms_displacement_along_one_axis_at_0_K_Å": {"Tb": 0.036, "Rh": 0.034, "Ge": 0.037}, "rms_displacement_by_axis_at_298_K_Å": {"Tb": {"c": 0.091, "perpendicular to c": 0.08}, "Rh": {"c": 0.08, "perpendicular to c": 0.062}, "Ge": {"c": 0.069, "perpendicular to c": 0.071}}}, "structure": {"cell": {"a": 4.109, "c": 10.305}, "sites": [["Tb", "2a", 0, 0, 0], ["Rh", "4d", 0, 0.5, 0.25], ["Ge", "4e", 0, 0, 0.3779]], "relaxed_in": "r²SCAN", "starting_structure": "a measured one from the Crystallography Open Database"}, "ground_state": {"method": "r²SCAN", "program": "our DFT code", "energy_above_hull_meV_per_atom": 0, "magnetic_order_without_4f_moments": "none"}, "notes_on_the_results": {"notes": ["The zone's boundary is listed only where a wave doubles the cell. The softest mode there has 63% of its kinetic energy on Rh and 37% on Ge, and moves the atoms mostly perpendicular to c.", "The remaining notes are on the crystal's structure and ground state.", "Learned potentials relaxed some other structures of this formula and put them higher, and DFT didn't calculate them, so one may still be lower."]}, "run_times": {"this_property": ["Our DFT code, r²SCAN single point (5 atoms, 1,152 k-points): 22 s on 4 vCPUs (Intel Xeon).", "Our DFT code, r²SCAN single point, 35 runs: from 14 s (5 atoms, 1,152 k-points) to 3.3 min (20 atoms, 288 k-points) on 16 vCPUs, summing to 53 min.", "phonopy, phonon spectrum and thermal properties from given force constants (5 atoms): 1 s on 4 vCPUs (AMD EPYC).", "phonopy, phonon density of states from given force constants (5 atoms): 2 s on 4 vCPUs (AMD EPYC).", "phonopy, phonon dispersion from given force constants (5 atoms): 1 s on 4 vCPUs (AMD EPYC).", "Together these used 14 vCPU-hours."]}}